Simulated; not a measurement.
{"formula": "C10H6Cl6CuN2", "space_group": "C2/c", "property": "magnetic ground state among collinear orders", "method": {"name": "r²SCAN+rVV10", "program": "dft", "known_error": "On insulators without a U in our tests, it told rightly whether a magnet has a net moment or is an antiferromagnet in 124 of 135, missed measured ordered moments by 0.4 μB on average, and gave an order to 9 of 22 that really have none. Its competing phases and elements may have used any of our builds. Put on one zero, their energies agreed within 0.13 meV per atom in nine of ten, but about one magnetic run in fifty ended in another state."}, "notes": ["The moments are spins alone, and a site's is that within a sphere whose radius is about 0.4 of its atom's shortest bond.", "A label such as Cl3 counts that element's sites, in the structure's order.", "r²SCAN binds monovalent Cu in halides too weakly against divalent Cu and the metal, by 0.3 to 0.5 eV for each Cu atom in our tests against measurement. So it makes the real CuCl, CuBr and CuI unstable, and halides with less Cu too stable.", "Without a U, the gap in r²SCAN+rVV10 of a compound with moments on an open d shell can be several times too narrow."], "caution": "Some of these results are doubtful; see the notes after them.", "structure": {"cell": {"a": 7.9, "b": 12.452, "c": 14.493, "beta": 92.27}, "sites": [["Cu", "4e", 0, 0.2015, 0.25], ["C", "8f", 0.0008, 0.2504, 0.5755], ["C", "8f", 0.0562, 0.3144, 0.0774], ["C", "8f", 0.0662, 0.3289, 0.9829], ["C", "8f", 0.0778, 0.162, 0.5367], ["C", "8f", 0.0855, 0.1536, 0.4418], ["N", "8f", 0.0173, 0.2289, 0.3856], ["H", "8f", 0.0067, 0.2588, 0.8505], ["H", "8f", 0.1269, 0.3993, 0.9555], ["H", "8f", 0.1465, 0.0868, 0.4088], ["Cl", "8f", 0.1389, 0.4096, 0.1522], ["Cl", "8f", 0.1621, 0.0619, 0.6068], ["Cl", "8f", 0.235, 0.3591, 0.7572]], "relaxed_in": "r²SCAN+rVV10", "starting_structure": "a measured one from the Crystallography Open Database"}, "values": {"magnetic_order": "antiferromagnetic", "kind_of_order_is_decided_in_this_method": true, "net_moment_μB_per_formula_unit": 0.0, "site_moments_μB": {"Cu": [0.59, -0.59], "N": [0.05, -0.05], "Cl3": [0.09, -0.09]}, "list_of_orders": [{"order": "the ground state's order (spins opposed in half of the Cu–Cu pairs at 7.37 Å and all at 8.20 Å)", "energy_meV_per_magnetic_atom": -2.0}, {"order": "spins opposed in half of the Cu–Cu pairs at 7.37 Å and none at 8.20 Å", "energy_meV_per_magnetic_atom": -2.0}, {"order": "spins opposed in half of the Cu–Cu pairs at 7.37 Å and half at 8.20 Å", "energy_meV_per_magnetic_atom": -2.0}, {"order": "spins opposed in all of the Cu–Cu pairs at 7.37 Å and all at 8.20 Å", "energy_meV_per_magnetic_atom": -0.2}, {"order": "parallel spins", "energy_meV_per_magnetic_atom": 0}]}, "ground_state": {"method": "r²SCAN+rVV10", "program": "dft", "energy_above_hull_meV_per_atom": 234}, "notes_on_the_results": {"notes": ["By their coarse meshes of k-points, the list's energies can be several meV off.", "Its volume ends 5% smaller than in the measured structure from which it began. The calculation leaves out thermal and zero-point expansion.", "Spins are opposed in half of the Cu–Cu pairs at 7.37 Å and in all at 7.90 Å. The spins form alternating (111) layers, 6.0 Å apart. With its spins parallel, the net moment is 1.00 μB per formula unit, which counts the spin outside the spheres too.", "This is the lowest state found from ten collinear starts. The list's distances and energies, per Cu, are from rougher runs with fewer k-points, on the structure relaxed from parallel spins. With the full k-points, and relaxed only where that promised a gain, this state lies 2.0 meV per Cu below parallel spins. Relaxing this order promised next to no gain, so its structure is the one to which the parallel start relaxed. The list leaves out further states, from −0.2 up."]}}